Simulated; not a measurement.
{"formula": "MgFe2O4", "space_group": "Imma", "property": "the band gap in LAK, TASK, mTASK or HLE17, semilocal stand-ins for a hybrid", "method": {"name": "a meta-GGA made for gaps, starting from the crystal as relaxed in r²SCAN+U (U = 2.5 eV on Fe)", "program": "VASP 6.6.1", "settings": {"functional": "TASK"}, "run_in": "TASK", "in_general": "Each meta-GGA is self-consistent on the ground state's structure and magnetic order, without spin–orbit coupling. In our tests against measured gaps, mean errors for s–p semiconductors and wide-gap insulators were: TASK +0.1 and −0.5 eV, mTASK +0.4 and +0.5, LAK −0.2 and −2.4, HLE17 −0.3 and −1.7, and r²SCAN −0.6 and −2.5. All were low for oxides with empty d shells, and TASK averaged −0.7 in oxides and fluorides. VASP gives the levels, and our own scripts find the band edges. Any check in GPAW calls Libxc through a wrapper of our own for LAK and HLE17, and makes some of its PAW files afresh.", "caveats": ["The real crystal is a cubic spinel that is mostly inverse, with Mg and Fe mixed on the octahedral sites. This is an ordered model of the wholly inverse one, in Imma, whose a and b axes lie at 45° to the cube's."]}, "structure": {"cell": {"a": 5.928, "b": 5.93, "c": 8.367}, "sites": [["Mg", "4a", 0, 0, 0], ["Fe", "4c", 0.25, 0.25, 0.25], ["Fe", "4e", 0, 0.25, 0.6194], ["O", "8h", 0, 0.0133, 0.2483], ["O", "8i", 0.2406, 0.25, 0.0117]], "relaxed_in": "r²SCAN+U (U = 2.5 eV on Fe)", "starting_structure": "a guess, made by putting its elements into the structure of NiFe2O4 from the Materials Project"}, "values": {"band_gap_in_TASK_in_eV": 1.58, "excess_of_the_least_direct_gap_over_the_band_gap_in_TASK_in_eV": 0.48}, "notes_on_the_results": {"notes": ["Band gap in TASK, by VASP, on the structure and in the magnetic order that r²SCAN+U gave: 1.58 eV, from the top of the valence bands at Γ in the spin of the positive moments to the bottom of the conduction bands at Γ in the other. The least direct gap within one spin is 2.06 eV, at Γ.", "Band gap in r²SCAN+U itself, by our DFT code in the ground state: 1.83 eV, from the top of the valence bands at Γ in the spin of the positive moments to the bottom of the conduction bands at Γ in the other.", "Moments within atomic spheres in TASK: Fe 3.80 to 3.97 μB (r²SCAN+U has 3.78 to 3.94)."]}, "run_times": {"this_calculation": ["VASP, TASK ground state and band-edge search, including its r²SCAN start (14 atoms, 4×4×4 k-mesh, spin-polarised): 24 min on 16 vCPUs (AMD EPYC)."]}}